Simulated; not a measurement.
{"formula": "BaScPd2Ga2", "space_group": "P-3m1", "property": "surface energy and work function", "of": {"face": "(1 0 -1 1)", "termination": "half a plane of Sc, with Pd at 0.55 Å beneath it as cut"}, "method": {"name": "r²SCAN on a slab", "program": "dft", "known_error": "In our r²SCAN tests, work functions were 0.2 eV too low on average and up to 0.7 (37 faces of 16 crystals), and five elements' mean surface energies within 21% of measurement; compounds' are untested."}, "notes": ["The surface stress is rough: in our test on one face of a metal, it went from 0.8 to 1.9 N/m with the mesh and the thickness.", "The cut leaves half of one plane on each side, and a face that ends in a whole plane can have very different values.", "The cut breaks 10.4 Ba–Pd (3.60 Å), 7.8 Sc–Ga (2.93 Å), 7.8 Sc–Pd (2.91 Å), 5.2 Ba–Ga (3.57 Å), 5.2 Pd–Ga (2.58 Å) and 2.6 Ba–Sc (3.84 Å) bonds per nm², for the two new faces together.", "The slab is bare and stoichiometric. A learned potential (PET-OMat) chose its cut and starting positions, from which r²SCAN relaxed it. A reconstruction may have been missed, and no other thickness was tried."], "values": {"surface_energy_J_per_m2": 1.02, "work_function_eV": 3.04, "tensile_surface_stress_averaged_over_directions_N_per_m": 0.0, "outer_atoms_move_out_from_slab_middle_A": {"Sc": -0.32}}, "structure": {"cell": {"a": 4.471, "c": 7.681}, "sites": [["Ba", "1a", 0, 0, 0], ["Sc", "1b", 0, 0, 0.5], ["Pd", "2d", "1/3", "2/3", 0.3257], ["Ga", "2d", "1/3", "2/3", 0.6796]], "relaxed_in": "r²SCAN", "starting_structure": "a calculated one from the Alexandria database", "slab": {"atoms": 60, "thickness_A": 17.3, "surface_cell": {"a": 4.47, "b": 17.2, "gamma": 90.0}}}, "ground_state": {"method": "r²SCAN", "program": "dft", "energy_above_hull_meV_per_atom": 5, "magnetic_order": "none"}, "notes_on_the_results": {"notes": ["Another cut of this face gives 1.02 J/m², as the mean of its two sides."]}, "run_times": {"this_property": ["The learned potential PET-OMat, first guess at the structure, which DFT may not use (6 atoms): 8 s on 4 vCPUs (AMD EPYC).", "The learned potential PET-OMat, screening and relaxations of candidate slabs, 3 runs (at most 112 atoms): from 45 s (1 face) to 3.0 min (12 faces) on 16 vCPUs, summing to 4.6 min.", "r²SCAN relaxation in a fixed cell, 4 runs (cell with vacuum): from 23 s (24 atoms, 45 k-points, 5 steps) to 3.3 min (30 atoms, 45 k-points, 5 steps) on 16 vCPUs, summing to 6.7 min.", "r²SCAN single point, 6 runs: from 22 s (24 atoms, 91 k-points, cell with vacuum) to 4.2 min (60 atoms, 52 k-points, cell with vacuum) on 16 vCPUs, summing to 11 min.", "r²SCAN single point, 2 runs (6 atoms): 2.8 min (1,729 k-points) and 2.8 min (1,768 k-points) on 4 vCPUs (Intel Xeon).", "Together these used 6.4 vCPU-hours.", "These runs were for 4 cuts of its faces together."]}}